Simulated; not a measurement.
{"formula": "FeVTe3", "space_group": "P2_1/m", "property": "electric field gradients and quadrupole couplings", "method": {"name": "r²SCAN+rVV10", "program": "dft", "known_error": "In our tests on 74 crystals, none a known magnet or with a U, 83 quadrupole couplings lay typically 10% from the measured ones, but small ones can be far off, and in four salts with nearly degenerate d orbitals Fe's Mössbauer splittings were mostly 1.6 to 3 times too large."}, "notes": ["The gradients are for atoms at rest. Vzz is the tensor's principal value of largest size. A coupling is the size of eQVzz/h, for the isotope's tabulated quadrupole moment Q (Stone, IAEA, INDC(NDS)-0833, 2021). A site's number counts its element's sites in the structure's order.", "Spin–orbit coupling is left out, which can move the gradients at and beside Te. In our tests it moved some heavy elements' by next to nothing, and Bi's in Bi₂Se₃ by over half.", "The gradients are those of the magnetic state, whose order, uneven filling of the orbitals or slight distortion can give a site a gradient or an asymmetry that the structure's symmetry forbids. Where it makes a site's atoms differ, the largest is given. An NQR line leaves out the hyperfine field of that order, which would split it.", "The remaining notes are on the crystal's structure and ground state.", "r²SCAN+rVV10 can give a metal moments that are too large, or that the real one lacks, and can choose the wrong order."], "caution": "Some of these results are doubtful; see the notes after them.", "structure": {"cell": {"a": 7.577, "b": 3.665, "c": 10.284, "beta": 115.09}, "sites": [["Fe", "2e", 0.0417, 0.25, 0.4079], ["V", "2e", 0.9601, 0.25, 0.8078], ["Te", "2e", 0.2268, 0.25, 0.6851], ["Te", "2e", 0.3185, 0.25, 0.3357], ["Te", "2e", 0.7922, 0.25, -0.0001]], "relaxed_in": "r²SCAN+rVV10", "starting_structure": "a calculated one from the Alexandria database"}, "values": {"sites": {"Fe": {"Vzz_1e21_V_per_m2": -6.83, "asymmetry": 0.2}, "V": {"Vzz_1e21_V_per_m2": 3.48, "asymmetry": 0.59, "Vzz_axis": "along b", "isotope": "51V", "quadrupole_coupling_size_MHz": 4.38, "highest_NQR_line_MHz": 0.904}, "Te1": {"Vzz_1e21_V_per_m2": -10.2, "asymmetry": 0.21}, "Te2": {"Vzz_1e21_V_per_m2": -11.3, "asymmetry": 0.56}, "Te3": {"Vzz_1e21_V_per_m2": -18.6, "asymmetry": 0.97}}}, "ground_state": {"method": "r²SCAN+rVV10", "program": "dft", "energy_above_hull_meV_per_atom": 65, "magnetic_order": "antiferromagnetic"}, "notes_on_the_results": {"notes": ["By Löwdin's projections, V's d orbitals hold 3.89 electrons, and dxy + dx²−y² − (dxz + dyz)/2 − dz² is +0.18, with z along the axis of Vzz. These counts move charge from anions to cations, so they compare only between sites with like neighbours, and to about 0.03 electron. A positive imbalance makes Vzz more positive, but uneven p orbitals, which aren't counted, often outweigh it.", "At Fe, Te1, Te2 and Te3, a coarser mesh of k-points may change the gradient by up to a quarter, or by 0.04 × 10²¹ V/m² where it is small.", "Where the asymmetry is near 1, Vzz's sign and axis say little.", "The remaining notes are on the crystal's structure and ground state.", "The ground state's bands, in r²SCAN+rVV10, touch or overlap only slightly, and that functional can close a real gap."]}, "run_times": {"this_property": ["r²SCAN+rVV10 single point with electric field gradients, 2 runs (20 atoms, spin-polarised): 63 s (168 k-points) and 2.0 min (364 k-points) on 16 vCPUs (AMD EPYC).", "r²SCAN+rVV10 single point (20 atoms, 192 k-points, spin-polarised): 1.8 min on 16 vCPUs (AMD EPYC).", "Together these used 78 vCPU-minutes."]}}